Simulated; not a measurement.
{"formula": "Fr3FeCl5", "space_group": "I4/mcm", "property": "electric field gradients and quadrupole couplings", "method": {"name": "r²SCAN+U+rVV10 (U = 2.5 eV on Fe)", "program": "dft", "known_error": "In our tests on 74 crystals, none a known magnet or with a U, 83 quadrupole couplings lay typically 10% from the measured ones, but small ones can be far off, and in four salts with nearly degenerate d orbitals Fe's Mössbauer splittings were mostly 1.6 to 3 times too large."}, "notes": ["The gradients are for atoms at rest. Vzz is the tensor's principal value of largest size. A coupling is the size of eQVzz/h, for the isotope's tabulated quadrupole moment Q (Stone, IAEA, INDC(NDS)-0833, 2021). A site's number counts its element's sites in the structure's order.", "We haven't compared a gradient at Fr1 and Fr2 with measurement, so the known error doesn't cover it.", "The gradients are those of the magnetic state, whose order, uneven filling of the orbitals or slight distortion can give a site a gradient or an asymmetry that the structure's symmetry forbids. Where it makes a site's atoms differ, the largest is given. An NQR line leaves out the hyperfine field of that order, which would split it.", "The values leave out spin–orbit coupling.", "The remaining notes are on the crystal's structure and ground state.", "Nearly all the compounds of Fr from which the hull is built are copies of like elements' compounds, so a missing competing phase is likelier than usual.", "In our tests on five chlorides and bromides, the gap in r²SCAN with a U was up to 1.5 eV too narrow.", "r²SCAN+U+rVV10 can choose the wrong magnetic order, or give one to a crystal that really has none."], "caution": "The crystal's structure or ground state is in some doubt; see the notes after the results.", "values": {"sites": {"Fr1": {"Vzz_1e21_V_per_m2": -5.72, "asymmetry": 0.0}, "Fr2": {"Vzz_1e21_V_per_m2": -16.6, "asymmetry": 0.11}, "Fe": {"Vzz_1e21_V_per_m2": 19.4, "asymmetry": 0.0}, "Cl1": {"Vzz_1e21_V_per_m2": 0.79, "asymmetry": 0.0, "Vzz_axis": "along c (towards a neighbouring Fr)", "isotope": "35Cl", "quadrupole_coupling_size_MHz": 1.56, "highest_NQR_line_MHz": 0.78}, "Cl2": {"Vzz_1e21_V_per_m2": 7.16, "asymmetry": 0.1, "Vzz_axis": "towards a neighbouring Fe", "isotope": "35Cl", "quadrupole_coupling_size_MHz": 14.1, "highest_NQR_line_MHz": 7.08}}}, "structure": {"cell": {"a": 9.229, "c": 14.924}, "sites": [["Fr", "4a", 0, 0, 0.25], ["Fr", "8h", 0.1618, 0.6618, 0], ["Fe", "4b", 0, 0.5, 0.25], ["Cl", "4c", 0, 0, 0], ["Cl", "16l", 0.1417, 0.6417, 0.3428]], "relaxed_in": "r²SCAN+U+rVV10 (U = 2.5 eV on Fe)", "starting_structure": "a guess, made by putting other elements into another crystal's structure, with its cell estimated from like compounds, by learned potentials and a fit to DFT's volumes"}, "ground_state": {"method": "r²SCAN+U+rVV10", "program": "dft", "energy_above_hull_meV_per_atom": 15, "magnetic_order": "ferromagnetic", "kind_of_order_is_decided_in_this_method": false}, "notes_on_the_results": {"notes": ["By Löwdin's projections, Cl1's p orbital along the axis of Vzz holds 1.94 electrons, and the two across it 1.94 each on average; Cl2's p orbital along the axis of Vzz holds 1.83 electrons, and the two across it 1.94 each on average. These counts move charge from anions to cations, so they compare only between sites with like neighbours, and to about 0.03 electron. In our tests an imbalance of under 0.2 electron followed the gradient poorly.", "The remaining notes are on the crystal's structure and ground state.", "The magnetic order is undecided, since the lowest states are too close to rank with confidence.", "The gap depends on the order: in r²SCAN+U+rVV10 and on the same k-points, another state, with opposed spins and no net moment, has a gap that is 0.06 eV wider.", "The electrons with a U may settle in several states, and this is the lowest that a search found in this cell."]}, "run_times": {"this_property": ["r²SCAN+U+rVV10 single point with electric field gradients (18 atoms, 75 k-points, spin-polarised): 51 s on 16 vCPUs (Intel Xeon).", "r²SCAN+U+rVV10 single point (18 atoms, 75 k-points, spin-polarised): 58 s on 16 vCPUs (Intel Xeon).", "Together these used 29 vCPU-minutes."]}}